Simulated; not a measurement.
{"formula": "CaCu2V2O8", "space_group": "P2_1/c", "property": "magnetic ground state among collinear orders", "method": {"name": "r²SCAN", "program": "dft", "known_error": "On insulators without a U in our tests, it told rightly whether a magnet has a net moment or is an antiferromagnet in 124 of 135, missed measured ordered moments by 0.4 μB on average, and gave an order to 9 of 22 that really have none. Its competing phases and elements may have used any of our builds. Put on one zero, their energies agreed within 0.13 meV per atom in nine of ten, but about one magnetic run in fifty ended in another state."}, "notes": ["The moments are spins alone, and a site's is that within a sphere whose radius is about 0.4 of its atom's shortest bond.", "A label such as Cu1 counts that element's sites, in the structure's order."], "caution": "Some of these results are doubtful; see the notes after them.", "structure": {"cell": {"a": 6.507, "b": 8.648, "c": 12.073, "beta": 96.81}, "sites": [["Ca", "4e", 0.1615, 0.1729, 0.4828], ["Cu", "4e", 0.2462, 0.6812, 0.8468], ["Cu", "4e", 0.4046, 0.0539, 0.8631], ["V", "4e", 0.0805, 0.0362, 0.1693], ["V", "4e", 0.3899, 0.5948, 0.1396], ["O", "4e", 0.0114, 0.224, 0.1329], ["O", "4e", 0.1152, 0.0908, 0.8816], ["O", "4e", 0.1256, 0.0206, 0.3117], ["O", "4e", 0.1776, 0.5924, 0.0465], ["O", "4e", 0.3037, 0.5055, 0.6163], ["O", "4e", 0.3382, 0.6302, 0.2778], ["O", "4e", 0.4536, 0.2358, 0.4028], ["O", "4e", 0.5167, 0.5892, 0.8716]], "relaxed_in": "r²SCAN", "starting_structure": "a calculated one from the Materials Project"}, "values": {"magnetic_order": "antiferromagnetic", "kind_of_order_is_decided_in_this_method": true, "net_moment_μB_per_formula_unit": 0.0, "site_moments_μB": {"Cu1": [0.65, -0.65], "Cu2": [0.65, -0.65], "O1": [0.06, -0.06], "O2": [0.07, -0.07], "O3": [0.05, -0.05], "O5": [0.07, -0.07], "O6": [0.1, -0.1], "O7": [0.05, -0.05], "O8": [0.04, -0.04]}, "list_of_orders": [{"order": "the ground state's order (spins opposed in none of the Cu1–Cu2 pairs at 3.38 Å, all of the Cu2–Cu2 pairs at 3.52 Å, all of the Cu1–Cu2 pairs at 3.76 Å and all at 4.56 Å)", "energy_meV_per_magnetic_atom": -3.4}, {"order": "spins opposed in none of the Cu1–Cu2 pairs at 3.38 Å, none of the Cu2–Cu2 pairs at 3.52 Å, all of the Cu1–Cu2 pairs at 3.76 Å and none at 4.56 Å", "energy_meV_per_magnetic_atom": -3.3}, {"order": "spins opposed in 1/4 of the Cu1–Cu2 pairs at 3.38 Å, half of the Cu2–Cu2 pairs at 3.52 Å, 3/4 of the Cu1–Cu2 pairs at 3.76 Å and 3/4 at 4.56 Å", "energy_meV_per_magnetic_atom": -2.2}, {"order": "spins opposed in all of the Cu1–Cu2 pairs at 3.38 Å, none of the Cu2–Cu2 pairs at 3.52 Å, none of the Cu1–Cu2 pairs at 3.76 Å and all at 4.56 Å", "energy_meV_per_magnetic_atom": -0.1}, {"order": "parallel spins", "energy_meV_per_magnetic_atom": 0}]}, "ground_state": {"method": "r²SCAN", "program": "dft", "energy_above_hull_meV_per_atom": 17}, "notes_on_the_results": {"notes": ["By their coarse meshes of k-points, the list's energies can be several meV off.", "Spins are parallel out to 3.38 Å, and opposed in all of the Cu2–Cu2 pairs at 3.52 Å and in all of the Cu1–Cu2 pairs at 3.76 Å. The spins form alternating (001) layers, 2.5 to 3.5 Å apart.", "This is the lowest state found from 53 collinear starts. The list's distances and energies, per Cu, are from rougher runs with fewer k-points, on the structure relaxed from parallel spins. With the full k-points, and relaxed only where that promised a gain, this state lies 3.4 meV per Cu below parallel spins. Relaxing this order promised next to no gain, so its structure is the one to which the parallel start relaxed. The list leaves out further states, from −2.1 up.", "Without a U, the gap in r²SCAN of a compound with moments on an open d shell can be several times too narrow."]}}